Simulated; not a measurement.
{"formula": "CaPdAl2", "space_group": "Cmcm", "property": "electric field gradients and quadrupole couplings", "method": {"name": "r²SCAN", "program": "our DFT code", "known_error": "In our tests on 74 crystals, 83 quadrupole couplings of various elements lay typically 10% from the measured ones, and within 25% four times in five, though small ones can be far off."}, "notes": ["The gradients are for atoms at rest. Vzz is the tensor's principal value of largest size. A coupling is the size of eQVzz/h, for the isotope's tabulated quadrupole moment Q (Stone, IAEA, INDC(NDS)-0833, 2021).", "The gradient at Pd is what is left of large parts that cancel. In our repeats of gradients over 0.3 × 10²¹ V/m² that passed our other checks, our DFT code's and VASP's sizes differed by over a quarter at 3 of 36 sites of Pd and 12 of 55 of Pt."], "caution": "Some of these results are doubtful; see the notes after them.", "values": {"sites": {"Ca": {"Vzz_1e21_V_per_m2": -2.77, "asymmetry": 0.98, "isotope": "43Ca", "quadrupole_coupling_size_MHz": 2.73, "highest_NQR_line_MHz": 0.525}, "Pd": {"Vzz_1e21_V_per_m2": 7.9, "asymmetry": 0.36, "isotope": "105Pd", "quadrupole_coupling_size_MHz": 126, "highest_NQR_line_MHz": 36.9}, "Al": {"Vzz_1e21_V_per_m2": 2.38, "asymmetry": 0.17, "Vzz_axis": "at 68° to its shortest bond (to Pd)", "isotope": "27Al", "quadrupole_coupling_size_MHz": 8.45, "highest_NQR_line_MHz": 2.52}}}, "structure": {"cell": {"a": 4.226, "b": 10.393, "c": 7.274}, "sites": [["Ca", "4c", 0, 0.0565, 0.25], ["Pd", "4c", 0, 0.7813, 0.25], ["Al", "8f", 0, 0.3367, 0.0576]], "relaxed_in": "r²SCAN", "starting_structure": "a calculated one from the Alexandria database"}, "ground_state": {"method": "r²SCAN", "program": "our DFT code", "energy_above_hull_meV_per_atom": 0, "magnetic_order": "none"}, "notes_on_the_results": {"notes": ["By Löwdin's projections, Al's p orbital along the axis of Vzz holds 0.74 electrons, and the two across it 0.80 each on average. These counts move charge from anions to cations, so they compare only between sites with like neighbours, and to about 0.03 electron. In our tests an imbalance of under 0.2 electron followed the gradient poorly.", "At Ca and Pd, a coarser mesh of k-points may change the gradient by up to a quarter, or by 0.04 × 10²¹ V/m² where it is small.", "Where the asymmetry is near 1, Vzz's sign and axis say little."]}, "run_times": {"this_property": ["Our DFT code, r²SCAN single point with electric field gradients, 2 runs (8 atoms): 9 s (1,344 k-points) and 12 s (2,520 k-points) on 16 vCPUs (AMD EPYC).", "Our DFT code, r²SCAN single point (8 atoms, 540 k-points): 15 s on 4 vCPUs (AMD EPYC).", "Together these used 6.6 vCPU-minutes."]}}